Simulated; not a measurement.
{"formula": "V2NiPt8", "space_group": "Immm", "property": "magnetocrystalline anisotropy and orbital moments", "method": {"name": "r²SCAN with spin–orbit coupling, in the projected form, by second variation, summed by tetrahedra", "program": "dft", "known_error": "On 20 ferromagnetic metals in our tests, given their measured structures and orders, it had the measured easy direction for 16 and the anisotropy constant within a factor of two for 10, but another order can reverse its sign. r²SCAN has no unique form for spins that can tilt. On 60 random magnets with small cells, in the DFT code but with smearing, older PAW data and coarser k-meshes, the spin–orbit part in its multicollinear form, which we trust less, differed from the projected form's by a median of 21%, and had the other sign for 6. In the projected form, second variation came within 10% of self-consistent runs for 56 of the 58 of those that had both."}, "notes": ["With so heavy an element, second variation can be a third off a self-consistent result.", "The anisotropy is for 0 K, and includes the dipolar energy. We haven't tested the orbital moments against measurements.", "An element's sites are numbered as they come in the structure.", "The remaining notes are on the crystal's structure and ground state.", "r²SCAN can give a metal moments that are too large, or that the real one lacks, and can choose the wrong order."], "values": {"anisotropy_constant_MJ_per_m3": 0.4, "anisotropy_energy_meV_per_magnetic_atom": 0.41, "easy_axis": "c", "hard_axis": "a", "direction_is_clear_of_the_k_point_error": true, "orbital_moments_μB": {"spins along c": {"V": 0.013, "Ni": 0.042, "Pt1": 0.013, "Pt2": 0.013, "Pt3": 0.008}, "spins along b": {"V": 0.008, "Ni": 0.033, "Pt1": 0.009, "Pt2": 0.013, "Pt3": 0.003}}}, "structure": {"cell": {"a": 4.029, "b": 7.303, "c": 11.129}, "sites": [["V", "4i", 0, 0, 0.3043], ["Ni", "2a", 0, 0, 0], ["Pt", "4h", 0, 0.1859, 0.5], ["Pt", "4j", 0.5, 0, 0.1458], ["Pt", "8l", 0, 0.2748, 0.1596]], "relaxed_in": "r²SCAN", "starting_structure": "a calculated one from the Alexandria database"}, "ground_state": {"method": "r²SCAN", "program": "dft", "energy_above_hull_meV_per_atom": 81, "magnetic_order": "ferromagnetic"}, "notes_on_the_results": {"notes": ["Spin–orbit coupling is added to the collinear state by second variation. In r²SCAN the spin moments within atomic spheres are V −0.15, Ni 0.82, Pt2 0.03, Pt3 0.03 μB.", "The easiest direction is c. Spins along b cost 0.41 meV per magnetic atom more, and along a, the hardest, 2.46. The barrier between the first two is K = 0.397 MJ/m³, to within about 0.058 from the k-points and how they are summed.", "In meV per magnetic atom, the energy along b less that along c is made of +0.335 from spin–orbit coupling in second variation with smearing, +0.071 from removing the smearing and +0.000 from the dipolar fields between the atoms (without a sample's shape). Half the change in each element's spin–orbit energy is V +0.037, Ni +0.259, Pt −0.075. That splits what two elements cause together equally between them, and would add up to the first part if second order were exact. Here the shares add up to +0.221, which is far from it, so they are at best a rough guide to which element causes the anisotropy.", "Orbital moments are means over a site's atoms, projected on orthogonalised (Löwdin) atomic orbitals, in second variation, and positive where parallel to the atom's spin.", "The dipolar part is summed over the spin density of the run without spin–orbit coupling. It leaves out each atom's field on itself, taking an atom to be all the points that lie nearest to it.", "In its projected form, r²SCAN sees the spin density only along the direction that is being tested, so a tilt of the spins away from that direction has no exchange field.", "The finest k-mesh has 8,748 points. The directions' energies are summed on it by tetrahedra, which have no smearing but converge more slowly with the k-mesh. The density, the spin and orbital moments and the elements' shares have a Gaussian smearing of 0.1 eV. The PAW data and the cutoff, of 627 eV, are the defaults of the DFT code."]}, "run_times": {"this_property": ["r²SCAN single point (11 atoms, 324 k-points, spin-polarised): 56 s on 8 vCPUs (Intel Xeon).", "NumPy and SciPy, dipolar sum over the spin density: 8 s on 8 vCPUs (Intel Xeon).", "r²SCAN single point with force-theorem magnetic anisotropy, continued from the converged state, 2 runs (11 atoms, 324 k-points, spin-polarised): 7.3 min (2,592-point k-mesh for the non-self-consistent bands) and 15 min (8,748-point k-mesh for the non-self-consistent bands) on 8 vCPUs (Intel Xeon).", "Together these used 3.1 vCPU-hours."]}}